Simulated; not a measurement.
{"formula": "V2RhGe", "space_group": "P2_1/m", "property": "Bader charges", "method": {"name": "r²SCAN, with Bader's analysis of the density", "program": "our DFT code", "known_error": "In our tests on over 100 crystals, our DFT code's and VASP's mean charges of an element differed by 0.01 e in the median, and by about 0.3 e at most, in perchlorates, where our DFT code's match a calculation with all the electrons."}, "notes": ["Sites are numbered by element in the order of the structure's list, and are given only where an element's atoms differ by 0.05 e or more.", "A Bader charge is not an oxidation state: in a salt it's usually smaller, and in an alloy it also counts how the atoms share the space.", "Our own script averages the atoms' charges, and gives any maximum of the density on a bond between two like atoms of a non-metal or metalloid to those atoms.", "Electrons between the atoms, as in an electride, count as an atom's unless the density has a maximum there.", "The remaining notes are on the crystal's structure and ground state.", "r²SCAN can give a metal moments that are too large, or that the real one lacks, and can choose the wrong order."], "values": {"mean_charges_e": {"V": 0.8, "Rh": -1.08, "Ge": -0.52}, "charges_of_unlike_sites_e": {"V1": 0.85, "V2": 0.76}, "mean_basin_volumes_Å3": {"V": 10.7, "Rh": 17.7, "Ge": 15.6}}, "structure": {"cell": {"a": 5.188, "b": 4.329, "c": 5.301, "beta": 113.08}, "sites": [["V", "2e", 0.1356, 0.25, 0.3591], ["V", "2e", 0.6354, 0.25, 0.3539], ["Rh", "2e", 0.1584, 0.25, 0.8597], ["Ge", "2e", 0.6557, 0.25, 0.8469]], "relaxed_in": "r²SCAN", "starting_structure": "a calculated one from the Alexandria database"}, "ground_state": {"method": "r²SCAN", "program": "our DFT code", "energy_above_hull_meV_per_atom": 49, "magnetic_order": "ferrimagnetic"}, "run_times": {"this_property": ["Our DFT code, r²SCAN single point with Bader charges (8 atoms, 768 k-points, spin-polarised): 57 s on 16 vCPUs (AMD EPYC)."]}}